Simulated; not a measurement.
{"formula": "Eu", "space_group": "Im-3m", "property": "sound speeds, the Debye temperature, and rough estimates of the thermal conductivity", "method": {"name": "Christoffel's equation for sound, starting from the crystal as relaxed in vdW-DF3-opt2", "program": "VASP 6.6.1", "run_in": "vdW-DF3-opt2", "by_quantity": ["Debye temperature, longitudinal speed of sound, transverse speed of sound: vdW-DF3-opt2, from the elastic constants"], "in_general": "The elastic constants, from strained cells in the ground state's own method, give the speeds and the Debye temperature. Cahill's model gives the conductivity of a glass, and Slack's formula a rough one for the crystal, with no scattering calculated and the anharmonicity guessed from Poisson's ratio. In our test on 51 measured crystals, with r²SCAN's elastic constants, Slack's was typically off by a factor of 2.6, either way. The ground state's own program gives the stresses. Our own scripts fit the elastic constants to them, and apply the published formulas."}, "values": {"longitudinal_sound_speed_of_a_polycrystal_in_km/s": 2.13, "shear_sound_speed_of_a_polycrystal_in_km/s": 1.22, "Debye_mean_of_the_sound_speeds_in_km/s": 1.27, "highest_sound_speed_in_any_direction_in_km/s": 2.56, "lowest_sound_speed_in_any_direction_in_km/s": 0.7, "acoustic_impedance_of_a_polycrystal_in_MRayl": 13.9, "Debye_temperature_from_the_elastic_constants_in_K": 111, "least_lattice_thermal_conductivity_at_300_K_by_Cahill's_model_in_W/(m_K)": 0.22, "lattice_thermal_conductivity_at_300_K_by_Slack's_formula_in_W/(m_K)": null}, "structure": {"cell": {"a": 4.26}, "sites": [["Eu", "2a", 0, 0, 0]], "relaxed_in": "vdW-DF3-opt2", "starting_structure": "a measured one from the Crystallography Open Database"}, "notes_on_the_results": {"notes": ["Sound, from the elastic constants by VASP's vdW-DF3-opt2: in a polycrystal 2.13 km/s lengthwise and 1.22 in shear, from a bulk modulus of 16.8 GPa, a shear modulus of 9.7 GPa and a density of 6.53 g/cm³. Its acoustic impedance is 13.9 MRayl.", "The three waves' speeds in km/s are 1.80, 1.73 and 1.73 along a. Over all directions they range from 0.70 to 2.56.", "Debye temperature: 111 K, from a mean speed of 1.27 km/s, which is over the single crystal's directions and weights the slowest waves most.", "Cahill's model gives 0.22 W/(m K) at 300 K for the conductivity that its lattice would have as a glass, which is roughly the least that it could have.", "In vdW-DF3-opt2 it is a metal, whose electrons carry and scatter heat, so Slack's estimate is left out."]}, "run_times": {"this_calculation": ["The learned potential PET-OMat, finite-difference Hessian to precondition DFT's relaxation, 7 runs (4 atoms): 10 to 11 s each on 4 vCPUs (AMD EPYC), summing to 72 s.", "VASP, vdW-DF3-opt2 relaxation in a fixed cell for the elastic constants, 7 runs (4 atoms, 2,400 k-points, spin-polarised): from 20 min (2 steps) to 2.3 h (4 steps) on 16 vCPUs (AMD EPYC), summing to 9.4 h.", "Together these used 150 vCPU-hours."]}}